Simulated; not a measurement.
{"formula": "MoSe2", "space_group": "P6_3/mmc", "property": "quasiparticle band gap", "method": {"name": "G₀W₀ from r²SCAN, without phonons or spin–orbit coupling, but for the values that name the coupling", "program": "dft", "known_error": "In our tests on nine chalcogenides, nitrides and silicides of early transition metals, G₀W₀ from r²SCAN missed the measured gap by 0.15 eV on average, and was usually too wide."}, "notes": ["For the gap with spin–orbit coupling, each band edge is moved as the coupling moves it in r²SCAN.", "The DFT code gives the quasiparticle levels, and our own scripts extrapolate them in plane waves and k-points and interpolate them onto a denser mesh of k-points.", "Coordinates of k are in the reciprocal axes of the conventional cell."], "structure": {"cell": {"a": 3.305, "c": 13.092}, "sites": [["Mo", "2c", "1/3", "2/3", 0.25], ["Se", "4f", "1/3", "2/3", 0.6234]], "relaxed_in": "r²SCAN+rVV10", "starting_structure": "a calculated one from the Materials Project"}, "values": {"band_gap_eV": 1.28, "gap_type": "indirect", "valence_top_at": "Γ", "conduction_bottom_at": "near k = (0.18, 0.18, 0)", "least_direct_gap_eV": 1.76, "least_direct_gap_at": "K", "numerical_error_eV": 0.07, "quasiparticle_weight_at_valence_top": 0.74, "quasiparticle_weight_at_conduction_bottom": 0.75, "gap_between_the_same_states_in_r²SCAN_eV": 1.0, "gap_between_the_same_states_with_bare_exchange_eV": 5.4, "band_gap_with_spin_orbit_eV": 1.27, "least_direct_gap_with_spin_orbit_eV": 1.71}, "measured": ["The measured band gap is 1.08 eV, an indirect gap, at room temperature, by photocurrent spectroscopy, on a bulk sample, taken here to be of the form with space group P6_3/mmc (quoted by Vishwanath et al., arXiv:1412.5728, 2014).", "A measured gap includes the effects of vibrations and of spin–orbit coupling, which usually narrow it, and an optical one is lower again by the exciton's binding. Where the gap is indirect, a value that isn't said to be direct or indirect may be the lowest direct gap.", "Measured: band gap 1.14 eV (2H, single crystal, 300 K, photoluminescence).", "Measured: band gap 1.1 eV (n-type).", "Measured: band gap 1.1 eV (2H, indirect).", "Measured: smallest direct gap 1.54 eV (spectroscopic ellipsometry).", "Measured: smallest direct gap 1.55 eV (single crystal, 300 K, A exciton transition energy, exciton binding not added, piezoreflectance)."], "ground_state": {"method": "r²SCAN+rVV10", "program": "dft", "energy_above_hull_meV_per_atom": 0, "band_gap_eV": 0.98, "magnetic_order": "none"}, "notes_on_the_results": {"notes": ["G₀W₀ starts from r²SCAN without rVV10, whose gap on this structure is 1.00 eV.", "On 243 k-points, with the screening and the empty bands cut off at 100 eV, G₀W₀'s gap is an unconverged 1.21 eV. Extrapolating the mesh, from 98 and 243 points, changes that by 0.00 eV. Extrapolating the basis, by runs with harder PAW files and cutoffs of up to 260 eV on a coarser mesh, and by a remainder that is fitted to higher cutoffs in small cells, changes it by +0.06 eV. An edge lies between the mesh's points, where the correction is interpolated. The numerical error is about ±0.07 eV, mostly from the basis.", "Spin–orbit coupling changes r²SCAN's gap by under 0.02 eV."]}, "run_times": {"this_property": ["G₀W₀@r²SCAN quasiparticle energies with their ground state, 5 runs (6 atoms): from 12 s (9 k-points, 349 bands, 105 eV screening cutoff) to 17 min (98 k-points, 327 bands, 100 eV screening cutoff) on 4 vCPUs, summing to 22 min.", "G₀W₀@r²SCAN quasiparticle energies with their ground state (6 atoms, 243 k-points, 327 bands, 100 eV screening cutoff): 18 min on 16 vCPUs (Intel Xeon).", "r²SCAN+rVV10 single point with band energies, 2 runs (6 atoms, 300 k-points): 6 s (bands at 2 k-points) and 9 s (bands at 37 k-points) on 4 vCPUs (Intel Xeon).", "r²SCAN single point, 2 runs (6 atoms): 7 s (98 k-points) and 13 s (363 k-points) on 4 vCPUs (Intel Xeon).", "r²SCAN single point with band energies, 3 runs (6 atoms, 98 k-points): from 4 s (bands at 70 k-points) to 11 s (bands at 18 k-points) on 4 vCPUs, summing to 25 s.", "r²SCAN+SOC single point with band energies (6 atoms, 98 k-points, with a search for the band edges): 39 s on 16 vCPUs (Intel Xeon).", "Together these used 6.5 vCPU-hours."]}}